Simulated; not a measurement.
{"material": "amorphous SiO₂/largely crystalline HfO₂ with an oxide layer of 75% La and 25% Nb", "family": "dipole layers between amorphous silica and largely crystalline hafnia", "design": {"dopant": "Nb", "codopant": "La", "share": 75}, "added_cations_1e14_per_cm2": {"La": 5.44, "Nb": 1.81}, "method": "Learned potentials made this structure. NEP89 quenched the two films, and PET-MAD relaxed them, and then, with every mass set to 25 u, melted the middle of the stack at 5000 K, held it at 3200 K for 4.5 ps, cooled it to 1400 K in 9 ps and then to 100 K, and relaxed it. r²SCAN at 500 eV (PAW, Γ point, dipole correction) then relaxed it for up to 12 steps, towards 0.12 eV/Å. Atoms tagged 0 stayed where the potentials put them, and those tagged 2 moved as one body. The undoped stacks' and crystalline oxides' values were calculated beforehand in the DFT code, with the same PAW files. A threshold shift is the vacuum step of a blank, which is the same stack with a layer of HfO₂, less this stack's.", "check_against_measurements": "This method missed its check: for six elements, differences between mean shifts were 0.32 V off, where 0.25 was allowed and predicting no change gives 0.44. That supports a large change's direction, and not its size. The other quantities are unchecked. No measured shift was compared for Nb.", "limits": "There is no silicon channel, gate metal or fixed charge, and the layer was put at the interface by hand. The potentials have no explicit long-range electrostatics. PET-MAD's energies favour large dipoles more than r²SCAN's do, so it probably exaggerates differences between layers. The slab's free faces can set its gap. The melt's height is fixed by an assumed volume for each oxide, which the added thickness mostly repeats.", "note": "This is one small glass. Its step scatters from glass to glass by 0.6 to 1.2 V, depending on the layer, so only the mean of many is a prediction. A state's shares are as the DFT code divides it among the atoms, and another division would give other shares.", "zero_of_the_shifts": "The blank only adds HfO₂ to HfO₂, which should shift nothing, yet its vacuum step lies 0.26 ± 0.05 V from that of the stack with no layer, for an unknown cause. So the zero of these shifts is unsure by about that much, and those from the blank were mostly more negative than the measured ones.", "threshold_shift_of_all_cells_V": {"mean": -0.548, "standard_error": 0.065, "cells": 128, "mean_from_the_stack_with_no_layer": -0.283}, "r2SCAN": {"vacuum_step_hafnia_less_silica_eV": -1.049, "slab_gap_eV": 3.845, "highest_filled_state_shares": {"O": 0.94, "Si": 0.0, "Hf": 0.03, "Nb": 0.0, "La": 0.02}, "lowest_empty_state_shares": {"O": 0.39, "Si": 0.01, "Hf": 0.6, "Nb": 0.0, "La": 0.0}, "threshold_shift_V": -0.543, "largest_force_left_eV_per_angstrom": 0.082, "dopants": {"La": {"effective_coordination_number": 5.65, "oxygen_bond_angstrom": 2.449, "share_of_its_oxygens_on_Si": 0.41, "share_of_its_oxygens_on_Hf": 0.52}, "Nb": {"effective_coordination_number": 3.91, "oxygen_bond_angstrom": 1.85, "share_of_its_oxygens_on_Si": 0.12, "share_of_its_oxygens_on_Hf": 0.5}}, "Si_O_Si_bridges": 42, "oxygens_on_one_Si": 12, "O_O_bonds": 0}, "structure_from_the_learned_potentials": {"cell_angstrom": [10.5, 10.5, 29.0], "elements": "O O O Si O Si O Si O O O Si Si O Si O Si O O Si O O O Si Si O O O Si Si O Si O Si O Si O Si O Si O O Si O Si O O O O Si O O O O O O O O O O Si O Si O Si O O O O O Si O O O O O Hf O Hf Hf Hf Hf O O O O Hf O O Hf O O Hf O O Hf O O Hf O O O Hf O O O O Hf O Hf Hf O O O Hf O Hf O Hf O Hf O O Hf O O O O O O O O O O Hf Hf O Hf O Hf O O Hf O Nb O O O La O O Nb La La La O O O La O O La O O O O", "tags": "0001011001011100000101101101110001101010100110110100101011000011010100011111211122112121222222122211211121212212221112121112222121121121221221121111111111111111111111", "positions_angstrom": [[5.747, 2.725, 7.397], [1.735, 3.892, 5.428], [0.318, 4.396, 7.574], [6.347, 2.965, 8.933], [6.294, 5.914, 7.257], [5.992, 3.895, 11.777], [4.138, 8.102, 18.263], [0.259, 4.372, 5.947], [9.318, 0.576, 5.166], [0.518, 9.015, 10.77], [5.131, 6.697, 5.161], [0.233, 4.419, 11.66], [0.847, 5.318, 8.935], [0.298, 0.511, 12.342], [8.843, 1.992, 5.826], [10.344, 5.91, 5.544], [7.461, 5.685, 8.359], [9.013, 8.357, 5.806], [1.593, 8.544, 7.53], [6.565, 0.137, 10.37], [6.5, 4.325, 5.206], [4.963, 10.424, 10.782], [0.301, 5.276, 17.966], [5.953, 2.95, 5.808], [2.826, 7.761, 8.447], [7.312, 0.256, 11.836], [3.918, 0.04, 8.393], [10.369, 6.446, 9.459], [10.432, 1.692, 13.387], [3.616, 10.114, 9.954], [9.634, 3.344, 5.337], [9.035, 6.769, 6.008], [1.346, 0.962, 8.199], [1.011, 1.245, 20.372], [3.564, 2.112, 15.305], [6.416, 5.857, 5.627], [2.268, 6.243, 8.681], [2.049, 9.017, 6.048], [6.775, 1.517, 9.49], [10.226, 0.905, 8.23], [7.506, 6.399, 9.8], [4.352, 7.884, 7.5], [3.193, 3.701, 6.156], [0.982, 4.228, 10.175], [8.091, 5.934, 11.342], [0.735, 9.336, 5.19], [3.202, 8.527, 9.827], [6.695, 5.353, 11.963], [9.304, 1.963, 7.396], [7.333, 1.416, 12.973], [8.743, 6.346, 7.581], [9.842, 10.011, 7.503], [0.837, 4.07, 15.375], [4.4, 3.028, 5.243], [7.168, 9.43, 9.559], [3.531, 5.275, 6.637], [5.505, 3.632, 10.207], [4.856, 3.736, 12.922], [7.236, 1.981, 5.491], [2.794, 10.474, 6.155], [9.833, 9.723, 5.903], [7.792, 6.409, 5.053], [0.742, 0.098, 10.862], [2.334, 0.398, 10.602], [3.943, 6.858, 6.263], [10.064, 0.736, 9.838], [7.516, 4.09, 8.676], [0.286, 3.042, 12.573], [2.828, 7.73, 5.45], [3.059, 2.506, 7.278], [2.815, 0.906, 7.508], [6.339, 1.135, 14.217], [6.26, 10.086, 16.602], [7.625, 8.127, 18.156], [7.497, 5.325, 18.207], [5.963, 3.604, 16.136], [0.494, 5.723, 23.517], [7.288, 2.805, 18.242], [7.35, 1.694, 19.92], [9.436, 9.482, 18.656], [2.245, 8.388, 22.412], [7.493, 5.724, 23.517], [7.749, 0.169, 18.721], [9.328, 5.704, 19.992], [7.494, 6.976, 21.933], [0.88, 5.6, 12.512], [9.243, 8.387, 22.415], [5.686, 2.943, 20.258], [7.492, 4.252, 22.129], [5.74, 3.136, 22.419], [0.492, 9.502, 22.129], [9.242, 4.576, 23.944], [7.495, 0.472, 23.523], [7.491, 1.726, 21.941], [9.258, 9.883, 16.654], [0.493, 0.471, 23.523], [5.748, 9.824, 23.944], [2.243, 4.574, 23.946], [9.06, 4.108, 18.621], [1.905, 2.614, 20.157], [7.496, 9.505, 22.126], [5.727, 5.576, 19.967], [7.515, 6.772, 19.746], [2.706, 8.916, 16.452], [5.738, 1.768, 23.895], [4.353, 5.697, 17.795], [2.242, 7.016, 23.884], [0.659, 6.669, 19.776], [5.743, 7.019, 23.887], [3.992, 5.724, 23.515], [5.632, 4.194, 18.362], [3.99, 4.251, 22.127], [9.241, 9.823, 23.947], [9.245, 1.766, 23.895], [0.913, 9.763, 15.497], [9.172, 8.26, 20.287], [3.712, 6.987, 16.32], [2.241, 1.764, 23.898], [5.869, 9.542, 18.57], [5.741, 4.578, 23.941], [3.99, 1.595, 19.744], [2.32, 5.627, 19.797], [2.185, 9.462, 14.017], [2.241, 3.134, 22.422], [0.493, 6.975, 21.932], [3.994, 6.976, 21.932], [2.246, 9.822, 23.942], [2.281, 0.24, 20.152], [9.246, 7.017, 23.889], [1.306, 0.268, 17.368], [4.054, 0.157, 18.251], [0.493, 1.724, 21.94], [2.321, 8.128, 20.239], [5.123, 7.876, 15.329], [9.241, 3.136, 22.421], [4.016, 6.677, 19.768], [3.99, 1.725, 21.94], [5.746, 8.388, 22.413], [9.131, 6.177, 15.636], [3.995, 0.471, 23.522], [3.998, 9.504, 22.128], [9.024, 2.951, 20.287], [2.425, 9.382, 18.468], [0.493, 4.251, 22.13], [4.622, 3.58, 14.863], [3.757, 5.113, 15.267], [3.998, 2.931, 18.279], [7.098, 2.784, 12.16], [7.935, 1.445, 16.346], [10.028, 8.637, 14.575], [5.689, 0.432, 20.068], [0.333, 5.639, 16.079], [9.145, 8.329, 9.542], [4.392, 10.157, 15.076], [7.93, 8.135, 15.69], [5.859, 8.159, 20.218], [1.7, 6.801, 15.638], [10.243, 0.565, 19.681], [0.699, 7.786, 12.804], [8.744, 7.292, 11.874], [9.136, 4.693, 11.349], [1.629, 2.529, 16.904], [0.586, 1.255, 14.824], [9.763, 2.768, 17.298], [0.57, 8.192, 18.341], [8.806, 1.577, 13.723]]}, "structure_after_r2SCAN": {"cell_angstrom": [10.5, 10.5, 29.0], "elements": "O O O Si O Si O Si O O O Si Si O Si O Si O O Si O O O Si Si O O O Si Si O Si O Si O Si O Si O Si O O Si O Si O O O O Si O O O O O O O O O O Si O Si O Si O O O O O Si O O O O O Hf O Hf Hf Hf Hf O O O O Hf O O Hf O O Hf O O Hf O O Hf O O O Hf O O O O Hf O Hf Hf O O O Hf O Hf O Hf O Hf O O Hf O O O O O O O O O O Hf Hf O Hf O Hf O O Hf O Nb O O O La O O Nb La La La O O O La O O La O O O O", "tags": "0001011001011100000101101101110001101010100110110100101011000011010100011111211122112121222222122211211121212212221112121112222121121121221221121111111111111111111111", "positions_angstrom": [[5.747, 2.725, 7.397], [1.735, 3.892, 5.428], [0.318, 4.396, 7.574], [6.319, 2.998, 8.914], [6.294, 5.914, 7.257], [5.893, 3.983, 11.648], [4.018, 8.23, 17.95], [0.259, 4.372, 5.947], [9.318, 0.576, 5.166], [0.505, 9.044, 10.642], [5.131, 6.697, 5.161], [0.174, 4.436, 11.585], [0.841, 5.342, 8.914], [0.17, 0.499, 12.267], [8.843, 1.992, 5.826], [10.344, 5.91, 5.544], [7.461, 5.685, 8.359], [9.013, 8.357, 5.806], [1.593, 8.544, 7.53], [6.514, 0.147, 10.304], [6.5, 4.325, 5.206], [4.929, 10.435, 10.778], [0.129, 5.429, 17.603], [5.953, 2.95, 5.808], [2.828, 7.765, 8.446], [7.296, 0.284, 11.746], [3.918, 0.04, 8.393], [10.375, 6.482, 9.434], [10.321, 1.728, 13.254], [3.585, 10.125, 9.95], [9.634, 3.344, 5.337], [9.035, 6.769, 6.008], [1.346, 0.962, 8.199], [0.85, 1.38, 20.025], [3.396, 2.196, 15.07], [6.416, 5.857, 5.627], [2.274, 6.247, 8.671], [2.049, 9.017, 6.048], [6.7, 1.547, 9.476], [10.226, 0.905, 8.23], [7.46, 6.427, 9.773], [4.352, 7.884, 7.5], [3.193, 3.701, 6.156], [0.958, 4.245, 10.132], [8.043, 5.967, 11.308], [0.735, 9.336, 5.19], [3.19, 8.536, 9.825], [6.634, 5.41, 11.921], [9.304, 1.963, 7.396], [7.236, 1.508, 12.807], [8.743, 6.346, 7.581], [9.842, 10.011, 7.503], [0.717, 4.133, 15.093], [4.4, 3.028, 5.243], [7.097, 9.457, 9.46], [3.531, 5.275, 6.637], [5.418, 3.74, 10.082], [4.704, 3.822, 12.715], [7.236, 1.981, 5.491], [2.794, 10.474, 6.155], [9.833, 9.723, 5.903], [7.792, 6.409, 5.053], [0.709, 0.116, 10.817], [2.311, 0.422, 10.602], [3.943, 6.858, 6.263], [10.032, 0.788, 9.82], [7.516, 4.09, 8.676], [0.22, 3.033, 12.422], [2.828, 7.73, 5.45], [3.059, 2.506, 7.278], [2.815, 0.906, 7.508], [6.194, 1.282, 14.008], [6.11, 10.149, 16.286], [7.496, 8.255, 17.826], [7.344, 5.476, 17.874], [5.785, 3.787, 15.853], [0.353, 5.869, 23.166], [7.142, 2.953, 17.914], [7.22, 1.834, 19.574], [9.304, 9.617, 18.313], [2.104, 8.533, 22.061], [7.351, 5.87, 23.166], [7.612, 0.3, 18.382], [9.179, 5.832, 19.664], [7.353, 7.122, 21.582], [0.814, 5.585, 12.471], [9.102, 8.533, 22.064], [5.55, 3.077, 19.92], [7.35, 4.398, 21.778], [5.599, 3.282, 22.068], [0.351, 9.648, 21.778], [9.1, 4.722, 23.593], [7.353, 0.617, 23.172], [7.35, 1.871, 21.59], [9.117, 10.008, 16.323], [0.352, 0.616, 23.172], [5.606, 9.97, 23.593], [2.102, 4.719, 23.596], [8.911, 4.252, 18.282], [1.715, 2.746, 19.734], [7.354, 9.65, 21.775], [5.581, 5.713, 19.653], [7.372, 6.902, 19.413], [2.558, 9.021, 16.184], [5.597, 1.914, 23.544], [4.196, 5.824, 17.489], [2.1, 7.162, 23.534], [0.491, 6.805, 19.427], [5.602, 7.164, 23.536], [3.85, 5.869, 23.164], [5.488, 4.334, 18.042], [3.848, 4.396, 21.776], [9.1, 9.968, 23.596], [9.103, 1.912, 23.544], [0.753, 9.822, 15.287], [9.043, 8.386, 19.941], [3.542, 7.1, 16.013], [2.099, 1.909, 23.547], [5.727, 9.662, 18.25], [5.599, 4.724, 23.59], [3.857, 1.722, 19.405], [2.156, 5.769, 19.464], [2.044, 9.567, 13.786], [2.1, 3.279, 22.071], [0.351, 7.121, 21.581], [3.852, 7.122, 21.581], [2.104, 9.967, 23.591], [2.132, 0.38, 19.862], [9.104, 7.162, 23.538], [1.116, 0.351, 17.15], [3.9, 0.286, 17.926], [0.352, 1.869, 21.589], [2.171, 8.259, 19.906], [4.958, 7.95, 15.025], [9.1, 3.281, 22.07], [3.868, 6.798, 19.436], [3.849, 1.87, 21.589], [5.604, 8.533, 22.062], [8.949, 6.191, 15.238], [3.854, 0.616, 23.171], [3.856, 9.649, 21.778], [8.887, 3.095, 19.944], [2.295, 9.502, 18.187], [0.352, 4.396, 21.779], [4.418, 3.69, 14.63], [3.534, 5.218, 14.999], [3.865, 3.058, 17.95], [6.995, 2.849, 11.966], [7.786, 1.536, 16.074], [9.906, 8.685, 14.341], [5.554, 0.576, 19.722], [0.171, 5.721, 15.703], [9.081, 8.355, 9.509], [4.226, 10.283, 14.798], [7.758, 8.19, 15.377], [5.732, 8.299, 19.886], [1.519, 6.936, 15.275], [10.062, 0.682, 19.39], [0.685, 7.796, 12.672], [8.7, 7.33, 11.812], [9.078, 4.724, 11.276], [1.478, 2.624, 16.682], [0.467, 1.321, 14.681], [9.612, 2.882, 17.007], [0.424, 8.317, 17.988], [8.692, 1.676, 13.57]]}, "run_times": ["melt and quench of 2 cells with the learned potential PET-MAD, 64 runs (166 atoms): 2,450 to 6,468 s each on 4 vCPUs (AMD EPYC, Intel Xeon).", "r²SCAN relaxation, 128 runs (166 atoms): 124 to 1,191 s each on 16 vCPUs (AMD EPYC, Intel Xeon).", "HSE06 single point, 4 runs (166 atoms): 526 to 824 s each on 16 vCPUs (AMD EPYC, Intel Xeon)."]}